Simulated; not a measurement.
{"formula": "BaAg6P2", "space_group": "P4/mmm", "property": "relaxed structure and formation energy", "method": {"name": "r²SCAN", "program": "dft", "known_error": "On compounds other than oxides and halides in our tests, it missed measured formation enthalpies by 0.06 eV per atom and volumes by 1.6% on average. Its competing phases and elements may have used any of our builds. Put on one zero, their energies agreed within 0.13 meV per atom in nine of ten, but about one magnetic run in fifty ended in another state."}, "notes": ["A learned potential took the relaxation's first steps, and DFT finished it. No distortion of lower symmetry was looked for, except any that an order of spins or orbitals brings, so the crystal may be unstable against one.", "The hull is built from a list of measured and predicted phases of these elements, in the same method. Most of those were relaxed by a learned potential and then loosely by DFT, which in a few left the potential's cell as it was.", "In our tests the cohesive energies of 22 transition metals missed by 0.4 eV per atom on average, and a compound carries its elements' errors in proportion.", "The states at the Fermi level are averaged over about 0.1 eV.", "A label such as Ag1 counts that element's sites, in the structure's order.", "The formation energy is relative to bcc Ba, fcc Ag and black P (measured enthalpies usually start from red P or else from white P, which lies higher).", "Our list of phases has no other structure of this formula, so none was compared."], "values": {"formation_energy_eV_per_atom": -0.275, "energy_above_hull_meV_per_atom": 59, "cohesive_energy_eV_per_atom": 3.17, "band_gap_eV": 0.0, "states_at_fermi_level_per_eV_per_atom": 0.24, "unenhanced_sommerfeld_coefficient_mJ_per_K2_per_mol_of_atoms": 0.56, "density_g_per_cm3": 7.72, "volume_Å3_per_atom": 20.24, "magnetic_order": "none", "dimensions_of_bonding": 3, "is_polar": false, "nearest_neighbours_Å": {"Ag–P": 2.55, "Ag–Ag": 2.89, "Ba–P": 3.46}, "neighbours": {"Ba": "8 P at 3.46 Å [distorted BaP₈ cube]", "Ag1": "12 Ag (8 at 2.89 and 4 at 3.07 Å) [cuboctahedron]", "Ag2": "12 Ag (8 at 2.89 and 4 at 3.07 Å) and 2 P at 3.23 Å", "Ag3": "2 P at 2.55 Å (117° apart) and 8 Ag (4 at 2.89 and 4 at 3.07 Å)", "P": "5 Ag (4 at 2.55 and 1 at 3.23 Å) and 4 Ba at 3.46 Å"}, "shortest_distances_of_other_pairs_Å": {"Ba–Ag": 3.65}, "lowest_mixture_of_other_formulas": [{"formula": "Ag", "share_of_atoms": 0.667}, {"formula": "BaP2", "space_group": "P2_1/c", "share_of_atoms": 0.333, "formation_energy_eV_per_atom": -1.002, "structure_is_from": "the Materials Project"}], "energy_above_that_mixture_meV_per_atom": 59}, "structure": {"cell": {"a": 4.342, "c": 9.664}, "sites": [["Ba", "1a", 0, 0, 0], ["Ag", "1b", 0, 0, 0.5], ["Ag", "1d", 0.5, 0.5, 0.5], ["Ag", "4i", 0, 0.5, 0.303], ["P", "2h", 0.5, 0.5, 0.1655]], "relaxed_in": "r²SCAN", "before_relaxation": {"source": "a calculated one from the Open Quantum Materials Database", "space_group": "P4/mmm", "cell": {"a": 4.404, "c": 9.304}, "sites": [["Ba", "1a", 0, 0, 0], ["Ag", "1b", 0, 0, 0.5], ["Ag", "1d", 0.5, 0.5, 0.5], ["Ag", "4i", 0, 0.5, 0.2924], ["P", "2h", 0.5, 0.5, 0.1277]]}}, "notes_on_the_results": {"notes": ["Through its 8 P, Ba shares faces with 4 Ba, and edges with 4 Ba. That count leaves out Ag.", "No lower state came from starting with parallel spins.", "Its electrons could fill whole bands, but these overlap the next by at least 1.79 eV."]}, "run_times": {"relaxation_and_ground_state": ["The learned potential PET-MAD, first guess at the structure, which DFT may not use (9 atoms): 13 s on 4 vCPUs (AMD EPYC).", "r²SCAN single point, 5 runs (9 atoms): from 10 s (192 k-points, spin-polarised, light settings) to 21 s (486 k-points) on 4 vCPUs (AMD EPYC), summing to 72 s.", "r²SCAN relaxation (9 atoms, 216 k-points, 11 steps): 33 s on 4 vCPUs (AMD EPYC).", "r²SCAN single point with band energies (9 atoms, 256 k-points, bands at 126 k-points): 10 s on 16 vCPUs (AMD EPYC).", "Together these used 11 vCPU-minutes."]}}